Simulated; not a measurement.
{"formula": "CaBe2N2", "space_group": "I4/mcm", "property": "thermal expansion", "method": {"name": "the quasi-harmonic approximation to first order (Grüneisen's relation), by finite displacements in r²SCAN", "program": "The DFT code for the forces and stresses, with our own scripts for the phonons and their sums", "known_error": "In our test of r²SCAN on 31 insulators without moments, mostly simple and all bonded in three dimensions, the mean coefficient near 300 K was typically 9% from the measured one, and nine in ten were within 20%, while the seven whose axes were compared, all uniaxial, were typically 1 × 10⁻⁶/K off along an axis and 4 at worst, which a crystal that expands more may exceed."}, "notes": ["The phonons are frozen waves at 3 special wavevectors, in supercells of up to 40 atoms, with the crystal pulled and pushed by up to 0.8%.", "The modes and the stiffness are kept as at 0 K, so above 300 K a real crystal's coefficient usually rises further than these do.", "The full quasi-harmonic approximation, which lets the crystal soften as it swells, tends to overshoot in insulators. Here the full approximation takes each frequency as a straight line in the strain. In our test on seven cubic crystals, a fifth to a third of its rise over the first-order value came from that simplification.", "The listed modes are at the volume of 0 K, and their Grüneisen parameters are for pressure from all sides. A single mode's is less sure than a group's, above all at a low frequency.", "Left out are defects, melting and other changes of phase, and any anharmonicity beyond the modes' shift with strain.", "A mean coefficient is over the directions, and at one temperature unless a range is named. The bulk moduli are Reuss's bound. Those at 0 and 300 K are the static lattice's at those temperatures' volumes, so they have only the softening that comes from swelling. The modes are grouped by frequency, and their Grüneisen parameters are weighted by heat capacity. Those, the thermal pressures and any compliances are at the volume of 0 K with zero-point motion, and the mean coefficient is the thermal pressure over three times the modulus there.", "Wavevectors q are in the reciprocal axes of the conventional cell.", "The remaining notes are on the crystal's structure and ground state.", "The gap in r²SCAN is typically 20 to 30% too narrow, by our tests."], "caution": "Some of these results are doubtful; see the notes after them.", "values": {"mean_linear_expansion_at_300_K_1e-6_per_K": 10.6, "expansion_by_axis_at_300_K_1e-6_per_K": {"a": 2.2, "b": 2.2, "c": 27}, "thermal_pressure_by_axis_at_300_K_MPa_per_K": {"a": 1.7, "b": 1.7, "c": 3.7}, "compliances_at_0_K_per_TPa": {"S11 + S12": 1.99, "S13": -0.34, "S33": 7.83}, "mean_linear_expansion_by_temperature_1e-6_per_K": {"100 K": 5.3, "200 K": 9.0, "300 K": 10.6, "400 K": 11.6, "500 K": 12.3, "700 K": 13.0, "1000 K": null, "1300 K": null}, "mean_linear_expansion_from_300_to_1000_K_1e-6_per_K": null, "fully_quasi_harmonic_expansion_at_300_K_1e-6_per_K": 11.3, "mean_gruneisen_parameter_at_300_K": 1.27, "mean_frequency_by_third_of_the_modes_cm-1": {"lowest": 190, "middle": 495, "highest": 894}, "gruneisen_parameter_by_third_of_the_modes": {"lowest": 2.0, "middle": 0.5, "highest": 0.7}, "part_of_mean_expansion_by_third_of_the_modes_1e-6_per_K": {"lowest": 8.3, "middle": 1.4, "highest": 0.9}, "thermal_pressure_at_300_K_MPa_per_K": 3.1, "zero_point_swelling_percent_of_volume": 1.12, "volume_at_300_K_Å3_per_atom": 10.66, "density_at_300_K_g_per_cm3": 2.68, "static_bulk_modulus_GPa": 99, "bulk_modulus_at_0_K_GPa": 96, "bulk_modulus_at_300_K_GPa": 94, "heat_capacity_at_constant_pressure_at_300_K_J_per_K_mol_atoms": 15.5, "specific_heat_at_300_K_J_per_g_K": 0.9, "calculated_wavevectors": [{"at": "q = (1/2, 0, 0)", "percent_of_zone": 50.0, "modes_as_cm-1_and_gruneisen_parameter": [[112, 1.8], [142, -0.1], [156, 3.3], [174, 3.18], [181, 1.4], [207, 2.23], [210, 1.66], [232, 2.44], [257, 1.73], [259, 1.09], [306, 1.44], [307, 1.18], [465, 0.72], [468, 0.74], [509, -0.47], [525, 0.48], [527, -0.29], [530, 0.5], [597, -0.34], [652, 0.07], [715, 0.97], [717, 0.99], [752, 0.56], [765, 0.6], [913, 0.69], [916, 0.67], [1015, 0.59], [1039, 0.7], [1067, 0.69], [1112, 0.64]]}, {"at": "q = (0, 0, 1/2)", "percent_of_zone": 25.0, "modes_as_cm-1_and_gruneisen_parameter": [[93, 2.5], [93, 2.5], [157, 1.5], [171, 1.87], [171, 1.87], [183, 3.07], [203, 2.43], [203, 2.43], [226, 1.8], [253, 1.4], [253, 1.4], [265, 1.43], [332, 1.26], [525, -0.3], [525, -0.3], [601, -0.2], [619, 0.45], [632, 0.55], [632, 0.55], [667, 0.17], [674, 0.39], [714, 0.95], [718, 1.01], [852, 0.67], [865, 0.68], [865, 0.68], [956, 0.77], [956, 0.77], [1087, 0.57], [1092, 0.74]]}, {"at": "q = (1/2, 1/2, 1/2)", "percent_of_zone": 25.0, "modes_as_cm-1_and_gruneisen_parameter": [[171, 2.29], [171, 2.29], [174, 0.93], [174, 0.93], [186, 2.4], [186, 2.4], [224, 2.2], [224, 2.2], [236, 1.79], [236, 1.79], [313, 0.88], [313, 0.88], [467, 0.63], [467, 0.63], [524, -0.37], [524, -0.37], [542, 0.78], [542, 0.78], [632, -0.06], [632, -0.06], [722, 0.95], [722, 0.95], [746, 0.55], [746, 0.55], [908, 0.64], [908, 0.64], [969, 0.73], [969, 0.73], [1141, 0.61], [1141, 0.61]]}]}, "measured": ["Measured: volume 10.64 Å³/atom (diffraction)."], "structure": {"cell": {"a": 5.534, "c": 6.843}, "sites": [["Ca", "4a", 0, 0, 0.25], ["Be", "8h", 0.1259, 0.6259, 0], ["N", "8h", 0.3305, 0.8305, 0]], "relaxed_in": "r²SCAN", "starting_structure": "a measured one from the Crystallography Open Database"}, "ground_state": {"method": "r²SCAN", "program": "dft", "energy_above_hull_meV_per_atom": 0, "magnetic_order": "none"}, "notes_on_the_results": {"notes": ["As a check, a set that samples the zone more coarsely (one special wavevector, in a supercell of 20 atoms) gives a mean coefficient of 10.3 × 10⁻⁶/K and a mean Grüneisen parameter of 1.23, both at 300 K. Along an axis the two sets' coefficients differ by up to 1.7 × 10⁻⁶/K. Both sets were chosen from the lattice alone, since none of the learned potentials could guide the choice.", "By 1000 K its length along an axis has changed by over 1.7%, beyond which this first-order theory isn't trusted. At face value, and if the crystal stays solid, its mean coefficients in 10⁻⁶/K are 13.5 at 1000 K, 13.7 at 1300 K and an average of 12.6 from 300 to 1000 K, none of which is counted as a result.", "In the coarser set of wavevectors, the Grüneisen parameters of the groups of modes differ by up to 0.07, and their mean frequencies by up to 4%.", "Modes with a negative Grüneisen parameter cancel 3% of what the rest adds to the mean coefficient. In the coarser set that share is 2%.", "In DFT the crystal has no imaginary mode at the wavevectors that were calculated for these numbers, at the volume that it has at rest. But in the learned potentials PET-OMAD, PET-MAD and PET-OMat, which relax the structure in place of DFT, the crystal has imaginary modes of 56i, 71i and 62i cm⁻¹ at rest or under a slight strain. None of the distortions that DFT tried, which a separate search in learned potentials chose and which were frozen in with nothing relaxed, lowers its energy by as much as 0.3 meV per atom. If it has a very soft mode after all, so few wavevectors miss what that adds.", "A separate calculation of its harmonic spectrum, by frozen waves, found no imaginary mode at its own wavevectors."]}, "run_times": {"this_property": ["The learned potential PET-OMAD, relaxation, and quasi-harmonic phonons in supercells (10-atom unit cell): 96 s on 4 vCPUs (AMD EPYC).", "The learned potential PET-MAD, relaxation, and quasi-harmonic phonons in supercells (10-atom unit cell): 2.8 min on 4 vCPUs (AMD EPYC).", "The learned potential PET-OMat, relaxation, and quasi-harmonic phonons in supercells (10-atom unit cell): 99 s on 4 vCPUs (AMD EPYC).", "The learned potential PET-MAD, search for soft phonons and shears in small supercells, with nothing relaxed (10-atom unit cell, 4 irreducible q-points): 23 s on 4 vCPUs (AMD EPYC).", "The learned potential PET-OMat, search for soft phonons and shears in small supercells, with nothing relaxed (10-atom unit cell, 4 irreducible q-points): 18 s on 4 vCPUs (AMD EPYC).", "r²SCAN single point, 79 runs: from 4 s (20 atoms, 90 k-points) to 25 s (40 atoms, 32 k-points) on 16 vCPUs, summing to 16 min.", "r²SCAN single point, 19 runs: from 2 s (10 atoms, 192 k-points) to 18 s (20 atoms, 192 k-points) on 4 vCPUs, summing to 1.9 min.", "Together these used 4.7 vCPU-hours."]}}